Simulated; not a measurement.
{"formula": "Tl5Se2Br", "space_group": "I4/mcm", "property": "electric field gradients and quadrupole couplings", "method": {"name": "r²SCAN+rVV10", "program": "dft", "known_error": "In our tests on 74 crystals, 83 quadrupole couplings of various elements lay typically 10% from the measured ones, and within 25% four times in five, though small ones can be far off."}, "notes": ["The gradients are for atoms at rest. Vzz is the tensor's principal value of largest size. A coupling is the size of eQVzz/h, for the isotope's tabulated quadrupole moment Q (Stone, IAEA, INDC(NDS)-0833, 2021). A site's number counts its element's sites in the structure's order.", "Spin–orbit coupling is left out, which can move the gradients at and beside Tl. In our tests it moved some heavy elements' by next to nothing, and Bi's in Bi₂Se₃ by over half.", "We haven't compared a gradient at Tl1 and Tl2 with measurement, so the known error doesn't cover it.", "The remaining notes are on the crystal's structure and ground state.", "The ground state's two gaps alone don't show whether spin–orbit coupling has inverted the bands.", "With spin–orbit coupling a gap in r²SCAN+rVV10 is usually too narrow, unless the bands are inverted, so it needn't be nearer the real one than the gap without."], "caution": "The crystal's structure or ground state is in some doubt; see the notes after the results.", "values": {"sites": {"Tl1": {"Vzz_1e21_V_per_m2": 11.7, "asymmetry": 0.0}, "Tl2": {"Vzz_1e21_V_per_m2": -13.7, "asymmetry": 0.76}, "Se": {"Vzz_1e21_V_per_m2": 3.59, "asymmetry": 0.23}, "Br": {"Vzz_1e21_V_per_m2": 3.83, "asymmetry": 0.0, "Vzz_axis": "along c (towards a neighbouring Tl)", "isotope": "79Br", "quadrupole_coupling_size_MHz": 28.6, "highest_NQR_line_MHz": 14.3}}}, "structure": {"cell": {"a": 8.618, "c": 12.935}, "sites": [["Tl", "4c", 0, 0, 0], ["Tl", "16l", 0.1472, 0.6472, 0.1461], ["Se", "8h", 0.3421, 0.8421, 0], ["Br", "4a", 0, 0, 0.25]], "relaxed_in": "r²SCAN+rVV10", "starting_structure": "a calculated one from the Materials Project"}, "ground_state": {"method": "r²SCAN+rVV10", "program": "dft", "energy_above_hull_meV_per_atom": 0, "magnetic_order": "none"}, "notes_on_the_results": {"notes": ["By Löwdin's projections, Br's p orbital along the axis of Vzz holds 1.74 electrons, and the two across it 1.79 each on average. These counts move charge from anions to cations, so they compare only between sites with like neighbours, and to about 0.03 electron. In our tests an imbalance of under 0.2 electron followed the gradient poorly.", "The remaining notes are on the crystal's structure and ground state.", "In r²SCAN+rVV10, a gap as narrow as this crystal's is often half the real one, or less."]}, "run_times": {"this_property": ["r²SCAN+rVV10 single point with electric field gradients (16 atoms, 75 k-points): 28 s on 4 vCPUs (AMD EPYC).", "r²SCAN+rVV10 single point (16 atoms, 75 k-points): 38 s on 4 vCPUs (AMD EPYC).", "Together these used 4.4 vCPU-minutes."]}}